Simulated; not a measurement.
{"formula": "Ag4MnSe4", "space_group": "I-42m", "property": "phonon spectrum", "method": {"name": "harmonic phonons by finite displacements in r²SCAN", "program": "Our DFT code for the forces and phonopy 4.13 for the interpolation, with our own scripts for the force constants and sums", "known_error": "In our tests of r²SCAN, 11 of 136 crystals with a measured structure had an imaginary mode, and in 7 crystals whose lowest mode was at 20i to 73i cm⁻¹, VASP's lay within 9 cm⁻¹ of it."}, "notes": ["The force constants are from frozen waves at 4 distinct wavevectors, on a superlattice that is at least 12 Å across.", "The electrons are smeared by 0.15 eV, which weakens any anomaly that comes from the Fermi surface.", "The zone's boundary is listed only where a wave doubles the cell.", "The k-points can move a metal's low modes far: in our tests a denser mesh raised one by half in one metal, and made a large imaginary one real in another.", "The dispersion's lines are in the reciprocal axes of the conventional cell, and run from Γ up to the wave that doubles the primitive cell. A point with * is interpolated, which is least sure for the lowest branches, and can make a real mode imaginary.", "A negative frequency is an imaginary one.", "Wavevectors q are in the reciprocal axes of the conventional cell.", "The remaining notes are on the crystal's structure and ground state.", "r²SCAN can give a metal moments that are too large, or that the real one lacks, and can choose the wrong order."], "caution": "Some of these results are doubtful; see the notes after them.", "values": {"has_imaginary_modes": true, "most_imaginary_frequency_cm-1": -37, "most_imaginary_at": "Γ", "highest_frequency_cm-1": 298, "optical_frequencies_at_gamma_cm-1": [-37, -37, 26, 26, 39, 52, 83, 83, 90, 91, 98, 98, 113, 122, 126, 126, 144, 163, 184, 187, 187, 253, 253, 286], "frequencies_at_zone_boundary_cm-1": {"q = (1/2, 1/2, 0)": [-35, -13, -11, -11, 31, 40, 49, 52, 58, 59, 82, 88, 93, 99, 108, 110, 121, 128, 133, 148, 156, 174, 187, 187, 254, 259, 294], "q = (1/2, 0, 1/2)": [-32, -18, -15, 24, 30, 38, 39, 63, 70, 75, 88, 88, 94, 104, 107, 109, 113, 121, 126, 139, 142, 158, 202, 208, 251, 255, 296], "q = (0, 0, 1)": [-25, -25, -12, -12, 32, 35, 39, 39, 57, 79, 79, 95, 100, 105, 105, 115, 123, 124, 124, 139, 143, 174, 188, 188, 250, 250, 298]}, "dispersion_cm-1": {"(ζ, 0, 0)": {"ζ = 0": [-37, -37, 0, 0, 0, 26, 26, 39, 52, 83, 83, 90, 91, 98, 98, 113, 122, 126, 126, 144, 163, 184, 187, 187, 253, 253, 286], "ζ = 1/2*": [-33, -21, 13, 16, 27, 36, 49, 64, 65, 77, 84, 94, 95, 98, 107, 109, 112, 123, 126, 139, 142, 159, 202, 208, 250, 255, 296], "ζ = 1": [-25, -25, -12, -12, 32, 35, 39, 39, 57, 79, 79, 95, 100, 105, 105, 115, 123, 124, 124, 139, 143, 174, 188, 188, 250, 250, 298]}, "(ζ, ζ, 0)": {"ζ = 0": [-37, -37, 0, 0, 0, 26, 26, 39, 52, 83, 83, 90, 91, 98, 98, 113, 122, 126, 126, 144, 163, 184, 187, 187, 253, 253, 286], "ζ = 1/4*": [-36, -28, 12, 15, 33, 33, 39, 52, 62, 75, 84, 89, 95, 96, 102, 110, 119, 122, 132, 136, 151, 177, 187, 204, 251, 257, 291], "ζ = 1/2": [-35, -13, -11, -11, 31, 40, 49, 52, 58, 59, 82, 88, 93, 99, 108, 110, 121, 128, 133, 148, 156, 174, 187, 187, 254, 259, 294]}, "(0, 0, ζ)": {"ζ = 0": [-37, -37, 0, 0, 0, 26, 26, 39, 52, 83, 83, 90, 91, 98, 98, 113, 122, 126, 126, 144, 163, 184, 187, 187, 253, 253, 286], "ζ = 1/2*": [-33, -33, 12, 12, 30, 30, 37, 38, 41, 81, 81, 92, 97, 101, 101, 114, 122, 125, 125, 141, 157, 176, 188, 188, 251, 251, 292], "ζ = 1": [-25, -25, -12, -12, 32, 35, 39, 39, 57, 79, 79, 95, 100, 105, 105, 115, 123, 124, 124, 139, 143, 174, 188, 188, 250, 250, 298]}}, "density_of_states": {"bin_width_cm-1": 20, "percent_of_modes": [4, 9, 8, 6, 14, 12, 10, 6, 3, 5, 3, 0, 7, 0, 4], "percent_imaginary": 9.9}, "mean_frequency_cm-1": null, "zero_point_energy_meV_per_atom": null, "vibrational_entropy_J_per_K_mol_atoms": null, "isochoric_heat_capacity_J_per_K_mol_atoms": null}, "structure": {"cell": {"a": 6.076, "c": 10.967}, "sites": [["Ag", "4c", 0, 0.5, 0], ["Ag", "4e", 0, 0, 0.369], ["Mn", "2a", 0, 0, 0], ["Se", "8i", 0.2037, 0.2037, 0.1477]], "relaxed_in": "r²SCAN", "starting_structure": "a calculated one from the Alexandria database"}, "ground_state": {"method": "r²SCAN", "program": "our DFT code", "energy_above_hull_meV_per_atom": 82, "magnetic_order": "ferromagnetic"}, "notes_on_the_results": {"notes": ["The imaginary modes weren't calculated again with more k-points, although too few can make one where the bands are steep.", "There are imaginary modes at 4 of the 4 wavevectors that were calculated. The lowest calculated mode is 37i cm⁻¹ at Γ. It has 87% of its kinetic energy on Ag and 12% on Se, and moves the atoms mostly perpendicular to c. Ag moves furthest. So in r²SCAN the crystal would distort at 0 K, but that functional can invent such a mode in a magnetic metal. In our test it gave a stable ferromagnet (hcp Co) a mode of about 250i cm⁻¹ in two codes, where PBEsol has a real one at 266 cm⁻¹.", "The sums over the modes don't count as values, since they need every mode to be real. With every imaginary mode, which is 9.9% of all, taken as a real one of the same size, the sums over the zone give a mean frequency of 111 cm⁻¹, a zero-point energy of 20.6 meV per atom, and at 298 K an entropy of 48.5 and a heat capacity of 24.1 J/(K·mol of atoms). The lowest gap in the spectrum runs from 208 to 250 cm⁻¹.", "It's calculated as a metal, without LO–TO splitting, so if the real crystal has a gap, the top of each band of modes may be too low.", "The forces are those of its calculated ferromagnetic order at 0 K."]}, "run_times": {"this_property": ["Our DFT code, r²SCAN single point (9 atoms, 288 k-points, spin-polarised): 40 s on 4 vCPUs (Intel Xeon).", "Our DFT code, r²SCAN single point, 39 runs (spin-polarised): from 28 s (9 atoms, 288 k-points) to 4.1 min (18 atoms, 144 k-points) on 16 vCPUs, summing to 72 min.", "phonopy, phonon spectrum and thermal properties from given force constants (9 atoms): 1 s on 4 vCPUs (AMD EPYC).", "phonopy, phonon density of states from given force constants (9 atoms): 1 s on 4 vCPUs (AMD EPYC).", "phonopy, phonon dispersion from given force constants (9 atoms): 1 s on 4 vCPUs (AMD EPYC).", "Together these used 19 vCPU-hours."]}}